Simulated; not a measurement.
{"formula": "Zr2VTe6", "space_group": "C2/m", "property": "relaxed structure and formation energy", "method": {"name": "r²SCAN+rVV10", "program": "dft", "known_error": "On layered crystals in our tests, it missed measured formation enthalpies by 0.08 eV per atom and volumes by 1.9% on average. Its competing phases and elements may have used any of our builds. Put on one zero, their energies agreed within 0.13 meV per atom in nine of ten, but about one magnetic run in fifty ended in another state."}, "notes": ["A learned potential took the relaxation's first steps, and DFT finished it. No distortion of lower symmetry was looked for, except any that an order of spins or orbitals brings, so the crystal may be unstable against one.", "The values with spin–orbit coupling rest on a further run, with no atom moved and the spins started along c. All the others leave it out.", "The hull is built from a list of measured and predicted phases of these elements, in the same method. Most of those were relaxed by a learned potential and then loosely by DFT, which in a few left the potential's cell as it was.", "In our tests the cohesive energies of 22 transition metals missed by 0.4 eV per atom on average, and a compound carries its elements' errors in proportion.", "The states at the Fermi level are averaged over about 0.1 eV.", "A label such as Te1 counts that element's sites, in the structure's order.", "The formation energy is relative to ω-Zr (lower in r²SCAN+rVV10 than its usual form), bcc V and trigonal Te.", "Our list of phases has no other structure of this formula, so none was compared.", "r²SCAN+rVV10 can give a metal moments that are too large, or that the real one lacks, and can choose the wrong order."], "caution": "Some of these results are doubtful; see the notes after them.", "values": {"formation_energy_eV_per_atom": -0.83, "energy_above_hull_meV_per_atom": 57, "cohesive_energy_eV_per_atom": 4.38, "band_gap_eV": 0.0, "states_at_fermi_level_per_eV_per_atom": 0.33, "unenhanced_sommerfeld_coefficient_mJ_per_K2_per_mol_of_atoms": 0.78, "density_g_per_cm3": 6.29, "volume_Å3_per_atom": 29.31, "magnetic_order": "antiferromagnetic", "kind_of_order_is_decided_in_this_method": false, "net_moment_μB_per_formula_unit": 0.0, "formation_energy_with_spin_orbit_eV_per_atom": -0.829, "band_gap_with_spin_orbit_eV": 0.0, "states_at_fermi_level_with_spin_orbit_per_eV_per_atom": 0.31, "dimensions_of_bonding": 2, "is_polar": false, "nearest_neighbours_Å": {"V–Te": 2.78, "Zr–Te": 2.83}, "neighbours": {"Zr": "6 Te at 2.83 to 2.92 Å [ZrTe₆ octahedron, angles 86 to 94°]", "V": "6 Te at 2.78 Å [VTe₆ octahedron, angles 84 to 96°]", "Te1": "1 V at 2.78 Å and 2 Zr at 2.88 Å", "Te2": "3 Zr (2 at 2.90 and 1 at 2.92 Å)", "Te3": "2 V at 2.78 Å and 1 Zr at 2.83 Å"}, "shortest_distances_of_other_pairs_Å": {"Zr–V": 3.82, "Zr–Zr": 3.94, "V–V": 3.94}, "lowest_mixture_of_other_formulas": [{"formula": "ZrTe2", "space_group": "P-3m1", "share_of_atoms": 0.667, "formation_energy_eV_per_atom": -1.057, "structure_is_from": "the Materials Project"}, {"formula": "VTe2", "space_group": "Pa-3", "share_of_atoms": 0.333, "formation_energy_eV_per_atom": -0.547, "structure_is_by_analogy": true}], "energy_above_that_mixture_meV_per_atom": 57}, "structure": {"cell": {"a": 14.915, "b": 3.944, "c": 9.45, "beta": 108.39}, "sites": [["Zr", "4i", 0.3365, 0, 0.6741], ["V", "2a", 0, 0, 0], ["Te", "4i", 0.0189, 0, 0.3019], ["Te", "4i", 0.3105, 0, 0.3541], ["Te", "4i", 0.366, 0, 0.9848]], "relaxed_in": "r²SCAN+rVV10", "before_relaxation": {"source": "a calculated one from the Alexandria database", "space_group": "C2/m", "cell": {"a": 15.56, "b": 3.866, "c": 9.709, "beta": 111.18}, "sites": [["Zr", "4i", 0.337, 0, 0.6725], ["V", "2a", 0, 0, 0], ["Te", "4i", 0.0194, 0, 0.2972], ["Te", "4i", 0.3085, 0, 0.3563], ["Te", "4i", 0.3683, 0, 0.9822]]}}, "notes_on_the_results": {"notes": ["Through its 6 Te, Zr shares edges with 4 Zr and 2 V. Through its 6 Te, V shares edges with 4 Zr and 2 V.", "The strongest bonds, judged by their lengths, form layers, and the shortest contact between those is Te–Te at 3.83 Å.", "The magnetic order is undecided, since the lowest states are too close to rank with confidence."]}, "run_times": {"relaxation_and_ground_state": ["The learned potential PET-OMat, first guess at the structure, which DFT may not use (9 atoms): 9 s on 4 vCPUs (AMD EPYC).", "r²SCAN+rVV10 single point, 2 runs (9 atoms): 15 s (120 k-points, light settings) and 21 s (36 k-points, spin-polarised) on 4 vCPUs (AMD EPYC).", "r²SCAN+rVV10 single point, 11 runs (spin-polarised, light settings): from 8 s (9 atoms, 162 k-points) to 61 s (18 atoms, 72 k-points) on 16 vCPUs (AMD EPYC), summing to 4.4 min.", "r²SCAN+rVV10 relaxation, 8 runs (spin-polarised): from 39 s (9 atoms, 144 k-points, 8 steps) to 3.8 min (18 atoms, 80 k-points, 7 steps) on 16 vCPUs (AMD EPYC), summing to 14 min.", "r²SCAN+rVV10 single point with band energies (18 atoms, 240 k-points, bands at 144 k-points, spin-polarised): 1.8 min on 16 vCPUs (AMD EPYC).", "r²SCAN+rVV10 single point with density of states (18 atoms, 40 k-points, 320-point k-mesh for the density of states, spin-polarised): 42 s on 16 vCPUs (AMD EPYC).", "r²SCAN+rVV10+SOC single point with density of states (18 atoms, 40 k-points, 320-point k-mesh for the density of states): 2.4 min on 16 vCPUs (AMD EPYC).", "Together these used 6.3 vCPU-hours."]}}